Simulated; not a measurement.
{"formula": "Pd3Cu2Sn", "space_group": "Cmmm", "property": "plasma frequency and Fermi velocity", "method": {"name": "r²SCAN", "program": "The DFT code and BoltzTraP2 26.3.1", "known_error": "In our tests on 28 metals, its plasma frequencies missed the measured ones by 13% in the median and were mostly too high, most of all in the magnets Fe and FeSn, at 1.7 and 2.6 times the measured."}, "notes": ["BoltzTraP2 interpolated the bands from 516 irreducible k-points. The sums over the Fermi surface are at 300 K, without spin–orbit coupling. The plasma frequency is Drude's, unscreened. All electrons are taken to have one mean free path λ, which isn't calculated. Correlations that make electrons heavier are left out."], "structure": {"cell": {"a": 4.5, "b": 13.538, "c": 5.783}, "sites": [["Pd", "4k", 0, 0, 0.2382], ["Pd", "8n", 0, 0.3346, 0.2436], ["Cu", "2b", 0.5, 0, 0], ["Cu", "2c", 0.5, 0, 0.5], ["Cu", "4i", 0, 0.1676, 0], ["Sn", "4j", 0, 0.1603, 0.5]], "relaxed_in": "r²SCAN", "starting_structure": "a calculated one from the Alexandria database"}, "values": {"plasma_frequency_eV": 5.14, "rms_fermi_velocity_1e5_m_per_s": 6.84, "resistivity_times_mean_free_path_1e-16_ohm_m2": 13.5, "lowest_plasma_frequency_eV": 4.63, "highest_plasma_frequency_eV": 5.69, "resistivity_times_mean_free_path_along_best_axis_1e-16_ohm_m2": 10.7, "resistivity_times_mean_free_path_along_worst_axis_1e-16_ohm_m2": 17.2}, "ground_state": {"method": "r²SCAN", "program": "dft", "energy_above_hull_meV_per_atom": 46, "magnetic_order": "none"}, "notes_on_the_results": {"notes": ["The plasma frequency is 5.69 eV along a, 5.03 along b and 4.63 along c, with a root mean square of 5.14. On their own k-mesh, these sums have 0.32 states per eV and atom at the Fermi level.", "The resistivity times λ is 10.7 × 10⁻¹⁶ Ω m² along a, 14.2 along b and 17.2 along c, with a harmonic mean of 13.5."]}, "run_times": {"this_property": ["r²SCAN single point with band energies, 5 runs (12 atoms, 240 k-points): from 12 s (bands at 80 k-points) to 23 s (bands at 320 k-points) on 16 vCPUs, summing to 96 s.", "BoltzTraP2, band interpolation and Boltzmann transport, 3 runs (12 atoms, 6 bands): from 6 s (80 irreducible k-points) to 12 s (516 irreducible k-points) on 4 vCPUs (AMD EPYC), summing to 27 s.", "Together these used 27 vCPU-minutes."]}}